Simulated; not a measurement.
{"formula": "SrRh2", "space_group": "Fd-3m", "property": "phonon spectrum", "method": {"name": "harmonic phonons by finite displacements in r²SCAN", "program": "The DFT code for the forces and phonopy 4.13 for the interpolation, with our own scripts for the force constants and sums", "known_error": "In our tests on crystals that r²SCAN makes magnetic metals, the highest optical frequency at Γ, without any longitudinal shift, was typically 4% from the measured one and at worst 19% (12 crystals), but it gave a stable ferromagnet (hcp Co) a large imaginary mode in two programs."}, "notes": ["The force constants are from frozen waves at 3 distinct wavevectors, on a superlattice that is at least 10 Å across.", "The electrons are smeared by 0.15 eV, which weakens any anomaly that comes from the Fermi surface.", "The sums over the modes are given whether or not the crystal survives to each temperature, and leave out anharmonicity, thermal expansion, the electrons' part and the spins' part.", "The k-points can move a metal's low modes far: in our tests a denser mesh raised one by half in one metal, and made a large imaginary one real in another.", "The spectrum is that of this magnetic state, and weak moments that the real metal lacks could hide an instability.", "An instability that the Fermi surface causes between the calculated wavevectors could be missed, as could a weak one to a uniform strain.", "The Debye temperature is that of a Debye spectrum with the same mean frequency, and can lie far from the usual one, which rests on the sound waves.", "The dispersion's lines are in the reciprocal axes of the conventional cell, and run from Γ up to the wave that doubles the primitive cell. A point with * is interpolated, which is least sure for the lowest branches, and can make a real mode imaginary."], "caution": "The crystal's structure or ground state is in some doubt; see the notes after the results.", "values": {"has_imaginary_modes": false, "highest_frequency_cm-1": 216, "optical_frequencies_at_gamma_cm-1": [77, 77, 77, 103, 103, 114, 114, 114, 152, 152, 152, 152, 152, 152, 216], "frequencies_at_zone_boundary_cm-1": {"L": [67, 67, 76, 76, 83, 83, 101, 117, 123, 123, 127, 144, 144, 149, 162, 170, 170, 192], "X": [89, 89, 93, 93, 97, 97, 103, 103, 121, 121, 133, 133, 139, 139, 171, 171, 180, 180]}, "dispersion_cm-1": {"(ζ, 0, 0)": {"ζ = 0": [0, 0, 0, 77, 77, 77, 103, 103, 114, 114, 114, 152, 152, 152, 152, 152, 152, 216], "ζ = 1/4*": [29, 29, 43, 85, 85, 87, 95, 105, 114, 114, 115, 139, 139, 147, 155, 164, 164, 214], "ζ = 1/2*": [54, 54, 81, 82, 98, 98, 110, 111, 117, 117, 119, 125, 125, 135, 157, 173, 173, 206], "ζ = 3/4*": [76, 76, 78, 101, 103, 103, 110, 110, 117, 122, 125, 128, 128, 143, 152, 178, 178, 192], "ζ = 1": [89, 89, 93, 93, 97, 97, 103, 103, 121, 121, 133, 133, 139, 139, 171, 171, 180, 180]}, "(ζ, ζ, 0)": {"ζ = 0": [0, 0, 0, 77, 77, 77, 103, 103, 114, 114, 114, 152, 152, 152, 152, 152, 152, 216], "ζ = 1/4*": [32, 39, 64, 81, 90, 93, 101, 102, 115, 115, 117, 132, 135, 148, 159, 165, 165, 211], "ζ = 1/2*": [61, 68, 83, 87, 91, 101, 107, 114, 118, 120, 125, 128, 140, 148, 165, 166, 170, 197], "ζ = 3/4*": [77, 85, 87, 91, 97, 100, 100, 116, 121, 124, 127, 131, 144, 153, 165, 171, 177, 178], "ζ = 1": [89, 89, 93, 93, 97, 97, 103, 103, 121, 121, 133, 133, 139, 139, 171, 171, 180, 180]}, "(ζ, ζ, ζ)": {"ζ = 0": [0, 0, 0, 77, 77, 77, 103, 103, 114, 114, 114, 152, 152, 152, 152, 152, 152, 216], "ζ = 1/8*": [22, 22, 41, 80, 80, 90, 101, 101, 114, 114, 114, 137, 147, 147, 159, 159, 162, 214], "ζ = 1/4*": [41, 41, 78, 83, 83, 94, 94, 115, 117, 117, 118, 122, 144, 144, 164, 165, 165, 209], "ζ = 3/8*": [58, 58, 80, 80, 88, 88, 104, 113, 116, 121, 121, 143, 143, 147, 157, 168, 168, 200], "ζ = 1/2": [67, 67, 76, 76, 83, 83, 101, 117, 123, 123, 127, 144, 144, 149, 162, 170, 170, 192]}}, "density_of_states": {"bin_width_cm-1": 20, "percent_of_modes": [0, 1, 2, 9, 19, 20, 19, 10, 15, 4, 2]}, "mean_frequency_cm-1": 121, "mean_frequency_by_element_cm-1": {"Sr": 128, "Rh": 118}, "debye_temperature_of_the_mean_frequency_K": 233, "widest_gap_cm-1": 0, "zero_point_energy_meV_per_atom": 22.6, "vibrational_free_energy_meV_per_atom": {"50 K": 22, "100 K": 17, "200 K": -8, "298 K": -44, "600 K": -199, "1000 K": -464}, "vibrational_entropy_J_per_K_mol_atoms": {"50 K": 4.9, "100 K": 15.4, "200 K": 30.4, "298 K": 39.9, "600 K": 57.1, "1000 K": 69.8}, "isochoric_heat_capacity_J_per_K_mol_atoms": {"50 K": 10.5, "100 K": 19.3, "200 K": 23.3, "298 K": 24.2, "600 K": 24.8, "1000 K": 24.9}, "isochoric_specific_heat_at_298_K_J_per_g_K": 0.247, "mean_on_site_force_constant_N_per_m": {"Sr": 92, "Rh": 92}, "rms_displacement_along_one_axis_at_298_K_Å": {"Sr": 0.089, "Rh": 0.085}, "rms_displacement_along_one_axis_at_0_K_Å": {"Sr": 0.041, "Rh": 0.039}}, "measured": ["Measured: Debye temperature 237 K (calorimetric, T³ term of the low-temperature heat capacity).", "Measured: Debye temperature 250 K (cubic Laves phase C15 (MgCu2 type), ceramic, calorimetric, specific heat)."], "structure": {"origin_choice": 2, "cell": {"a": 7.694}, "sites": [["Sr", "8a", 0.125, 0.125, 0.125], ["Rh", "16d", 0.5, 0.5, 0.5]], "relaxed_in": "r²SCAN", "starting_structure": "a measured one from the Crystallography Open Database"}, "ground_state": {"method": "r²SCAN", "program": "dft", "energy_above_hull_meV_per_atom": 0, "magnetic_order": "ferromagnetic"}, "notes_on_the_results": {"notes": ["The zone's boundary is listed only where a wave doubles the cell. The softest mode there has 83% of its kinetic energy on Rh and 17% on Sr, and moves the atoms mostly across the wavevector. Rh moves furthest.", "The spectrum has no gap wider than 6 cm⁻¹.", "The forces are those of its calculated ferromagnetic order at 0 K.", "The remaining notes are on the crystal's structure and ground state.", "DFT often gives a metal weak moments that the real one lacks, so this one's may not be real."]}, "run_times": {"this_property": ["r²SCAN single point (6 atoms, 10×10×10 k-mesh, spin-polarised): 28 s on 4 vCPUs (Intel Xeon).", "r²SCAN single point, 7 runs (spin-polarised): from 30 s (6 atoms, 10×10×10 k-mesh) to 86 s (12 atoms, 500 k-points) on 16 vCPUs (AMD EPYC), summing to 7.0 min.", "phonopy, phonon spectrum and thermal properties from given force constants (6 atoms): 3 s on 4 vCPUs (AMD EPYC).", "phonopy, phonon density of states from given force constants (6 atoms): 2 s on 4 vCPUs (AMD EPYC).", "phonopy, phonon dispersion from given force constants (6 atoms): 3 s on 4 vCPUs (AMD EPYC).", "Together these used 1.9 vCPU-hours."]}}